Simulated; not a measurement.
{"formula": "CsSnSe3", "space_group": "P-1", "property": "Seebeck coefficient against doping and temperature", "of": {"carriers": "electrons"}, "method": {"name": "Boltzmann equation at a constant relaxation time, on r²SCAN's bands with spin–orbit coupling and without rVV10", "program": "The DFT code and BoltzTraP2 26.3.1", "known_error": "In our only tests with gaps over 1 eV in r²SCAN, on three oxides and TiCoSb, whose gaps reach 2.2 eV, it fell short of all 14 measured coefficients, typically by a third."}, "notes": ["BoltzTraP2 interpolated the bands from 433 k-points that symmetry leaves distinct, and misses further points near the edges by about 1 meV.", "Each mass is that of one parabolic band with as many electrons and the same conductivity or Seebeck coefficient.", "While one sign of carrier conducts, the coefficient depends on how the relaxation time changes with energy, and not on its length. The second set of values has scattering in proportion to the density of states, which in doped crystals missed measurements by more, nearly always falling short, and sometimes had the wrong sign.", "The highest power factor is sought among the dopings of 10¹⁷ to 10²¹ per cm³ that give the coefficient the carriers' own sign, and leave the Fermi level within 0.5 eV of the gap.", "Doping only moves the Fermi level in the static crystal's bands, which is crude at 10²¹ per cm³. Phonon drag and polarons are left out, and whether the crystal can be so doped or so heated isn't calculated.", "The remaining notes are on the crystal's structure and ground state.", "The gap in r²SCAN+rVV10 is typically 20 to 30% too narrow, by our tests."], "caution": "Some of these results are doubtful; see the notes after them.", "structure": {"cell": {"a": 7.13, "b": 7.112, "c": 8.08, "alpha": 93.55, "beta": 115.83, "gamma": 109.27}, "sites": [["Cs", "2i", 0.231, 0.1892, 0.3693], ["Sn", "2i", 0.2236, 0.5143, 0.9271], ["Se", "2i", 0.1851, 0.6228, 0.6148], ["Se", "2i", 0.228, 0.6986, 0.2115], ["Se", "2i", 0.3358, 0.2091, 0.9476]], "relaxed_in": "r²SCAN+rVV10", "starting_structure": "a calculated one from the Materials Project"}, "values": {"net_doping_per_cm3": [1e+18, 1e+19, 1e+20, 1e+21], "seebeck_coefficient_microvolt_per_K": {"300 K": [-459, -265, -104, -33], "600 K": [-562, -365, -184, -66], "900 K": [-626, -429, -241, -93]}, "seebeck_coefficient_with_scattering_by_density_of_states_microvolt_per_K": {"300 K": [-403, -212, -59, -9], "600 K": [-492, -295, -114, -28], "900 K": [-549, -352, -164, -52]}, "seebeck_coefficient_by_axis_microvolt_per_K": {"best conducting": {"300 K": [-460, -267, -106, -40], "600 K": [-566, -370, -190, -77], "900 K": [-635, -438, -251, -105]}, "second": {"300 K": [-461, -267, -106, -14], "600 K": [-563, -366, -184, -29], "900 K": [-616, -419, -227, -49]}, "third": {"300 K": [-449, -254, -85, 0], "600 K": [-527, -330, -142, -8], "900 K": [-570, -376, -184, -29]}}, "conductivity_over_relaxation_time_1e18_per_ohm_m_s": {"300 K": [0.045, 0.45, 4.2, 28], "600 K": [0.041, 0.41, 3.8, 27], "900 K": [0.036, 0.36, 3.4, 26]}, "conductivity_over_relaxation_time_by_axis_1e18_per_ohm_m_s": {"best conducting": {"300 K": [0.091, 0.91, 8.6, 64], "600 K": [0.084, 0.83, 8.0, 63], "900 K": [0.076, 0.76, 7.3, 61]}, "second": {"300 K": [0.029, 0.29, 2.7, 17], "600 K": [0.026, 0.26, 2.5, 15], "900 K": [0.023, 0.23, 2.1, 13]}, "third": {"300 K": [0.016, 0.16, 1.4, 3.1], "600 K": [0.013, 0.12, 1.0, 3.0], "900 K": [0.009, 0.088, 0.77, 2.8]}}, "undoped_seebeck_coefficient_microvolt_per_K": {"900 K": -575}, "undoped_seebeck_coefficient_with_scattering_by_density_of_states_microvolt_per_K": {"900 K": -746}, "undoped_seebeck_coefficient_by_axis_microvolt_per_K": {"best conducting": {"900 K": -703}, "second": {"900 K": -508}, "third": {"900 K": -42}}, "undoped_conductivity_over_relaxation_time_1e18_per_ohm_m_s": {"900 K": 0.0022}, "undoped_conductivity_over_relaxation_time_by_axis_1e18_per_ohm_m_s": {"best conducting": {"900 K": 0.0043}, "second": {"900 K": 0.0014}, "third": {"900 K": 0.00085}}, "undoped_carriers_of_each_sign_per_cm3": {"900 K": 5.1e+16}, "fermi_level_above_the_conduction_band_bottom_eV": {"300 K": [-0.07, -0.01, 0.09, 0.32], "600 K": [-0.21, -0.08, 0.06, 0.31], "900 K": [-0.37, -0.19, 0.01, 0.29]}, "conductivity_mass_in_electron_masses": {"300 K": [0.62, 0.62, 0.67, 1.0], "600 K": [0.69, 0.69, 0.73, 1.1], "900 K": [0.79, 0.79, 0.83, 1.1]}, "seebeck_mass_in_electron_masses": {"300 K": [0.77, 0.77, 0.81, 1.1], "600 K": [0.85, 0.85, 0.9, 1.1], "900 K": [0.94, 0.94, 0.97, 1.1]}, "highest_power_factor_over_relaxation_time_1e10_W_per_m_K2_s": {"300 K": 4.6, "600 K": 15, "900 K": 25}, "doping_at_that_power_factor_per_cm3": {"300 K": 7e+19, "600 K": 3e+20, "900 K": 4e+20}, "seebeck_coefficient_at_that_power_factor_microvolt_per_K": {"300 K": -126, "600 K": -118, "900 K": -140}, "gap_of_these_bands_eV": 1.35}, "ground_state": {"method": "r²SCAN+rVV10", "program": "dft", "energy_above_hull_meV_per_atom": 0, "magnetic_order": "none"}, "notes_on_the_results": {"notes": ["The bands have a gap of 1.35 eV, against a gap of 1.35 eV without spin–orbit coupling.", "Within 0.3 eV of their bottom, the conduction bands have minima at the zone-boundary point k = (0, 0.5, 0) (one valley). Here k is in the reciprocal axes of the conventional cell. Valleys with a barrier of under 15 meV between them count as one.", "The undoped values hang on the gap, and the coefficient above all on the assumption that electrons and holes have the same relaxation time. At 900 K they hold only for a perfect crystal, since a real one's defects can outnumber so few carriers. At 300 and 600 K the gap is too wide for the sums to give them.", "The values without an axis are for grains of all orientations side by side. In so low a symmetry the axes are the conductivity's principal ones, which are found anew at each doping and temperature. It can conduct under 5% as well along the third as it does at best, so the coefficient there is of little use, and a few carriers of the other sign can set it."]}, "run_times": {"this_property": ["r²SCAN single point, 2 runs (10 atoms): 12 s (36 k-points) and 38 s (144 k-points) on 4 vCPUs (Intel Xeon 6975P-C).", "r²SCAN single point with band energies, 3 runs (10 atoms, 36 k-points): from 12 s (bands at 15 k-points) to 54 s (bands at 146 k-points) on 4 vCPUs (Intel Xeon), summing to 1.9 min.", "r²SCAN+SOC single point with band energies, 4 runs (10 atoms, 36 k-points): from 62 s (bands at 97 k-points) to 1.7 min (bands at 151 k-points) on 16 vCPUs (Intel Xeon), summing to 5.1 min.", "BoltzTraP2, band interpolation and Boltzmann transport (10 atoms, 10 bands, 433 irreducible k-points): 6 s on 4 vCPUs (AMD EPYC).", "BoltzTraP2, band interpolation and search for valleys (10 atoms, 10 bands, 433 irreducible k-points): 4 s on 4 vCPUs (AMD EPYC).", "Together these used 92 vCPU-minutes."]}}